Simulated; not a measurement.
{"formula": "BaAgCd2", "space_group": "Cmcm", "property": "plasma frequency and Fermi velocity", "method": {"name": "r²SCAN", "program": "The DFT code and BoltzTraP2 26.3.1", "known_error": "In our tests on 28 metals, its plasma frequencies missed the measured ones by 13% in the median and were mostly too high, most of all in the magnets Fe and FeSn, at 1.7 and 2.6 times the measured."}, "notes": ["BoltzTraP2 interpolated the bands from 430 irreducible k-points. The sums over the Fermi surface are at 300 K, without spin–orbit coupling. The plasma frequency is Drude's, unscreened. All electrons are taken to have one mean free path λ, which isn't calculated. Correlations that make electrons heavier are left out."], "structure": {"cell": {"a": 4.703, "b": 11.343, "c": 8.258}, "sites": [["Ba", "4c", 0, 0.0595, 0.25], ["Ag", "4c", 0, 0.7751, 0.25], ["Cd", "8f", 0, 0.3486, 0.0603]], "relaxed_in": "r²SCAN", "starting_structure": "a calculated one from the Alexandria database"}, "values": {"plasma_frequency_eV": 3.9, "rms_fermi_velocity_1e5_m_per_s": 6.21, "resistivity_times_mean_free_path_1e-16_ohm_m2": 22.0, "lowest_plasma_frequency_eV": 2.7, "highest_plasma_frequency_eV": 4.42, "resistivity_times_mean_free_path_along_best_axis_1e-16_ohm_m2": 15.9, "resistivity_times_mean_free_path_along_worst_axis_1e-16_ohm_m2": 42.2}, "ground_state": {"method": "r²SCAN", "program": "dft", "energy_above_hull_meV_per_atom": 0, "magnetic_order": "none"}, "notes_on_the_results": {"notes": ["The plasma frequency is 4.42 eV along a, 4.32 along c and 2.70 along b, with a root mean square of 3.90. On their own k-mesh, these sums have 0.41 states per eV and atom at the Fermi level.", "The resistivity times λ is 15.9 × 10⁻¹⁶ Ω m² along a, 20.1 along c and 42.2 along b, with a harmonic mean of 22.0."]}, "run_times": {"this_property": ["r²SCAN single point with band energies (8 atoms, 240 k-points, bands at 70 k-points): 54 s on 4 vCPUs (Intel Xeon).", "r²SCAN single point with band energies, 4 runs (8 atoms, 240 k-points): from 12 s (bands at 172 k-points) to 31 s (bands at 320 k-points) on 16 vCPUs, summing to 92 s.", "BoltzTraP2, band interpolation and Boltzmann transport, 3 runs (8 atoms): from 5 s (5 bands, 70 irreducible k-points) to 9 s (6 bands, 430 irreducible k-points) on 4 vCPUs (AMD EPYC), summing to 21 s.", "Together these used 30 vCPU-minutes."]}}